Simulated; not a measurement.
{"material": "amorphous Zr₀.₇Al₀.₃O₁.₈₅ on monolayer WS₂", "family": "amorphous insulators on monolayer channels", "design": {"channel": "WS2", "host": "Zr", "guest": "Al", "share": 0.3, "nitrogen": 0}, "what": "one cell of amorphous Zr₀.₇Al₀.₃O₁.₈₅", "formula": "Al12Zr28O74", "method": "Quenched from the melt with the learned potential PET-MAD, which also gave the vibrations, and relaxed with its cell in r²SCAN (our DFT code). The gap with vibrations is from one snapshot, so its difference from the gap at rest is noisy. A gap is at Γ. It passes over one filled level for every 20 anions, and up to as many empty ones that are spread over fewer than ten atoms. The optical permittivity is from r²SCAN in VASP.", "check_against_measurements": {"summary": "This method failed its check, against 20 barriers for holes by photoemission on MoS₂ and WS₂ of one or more layers. A change of insulator was 1.31 eV off (root mean square), where 0.5 was allowed and predicting no change gives 1.28. The values were 1.0 eV off, and the worst, one each of TiO₂ and ZnO, 2.5 eV. Three changes of channel on silica were 0.95 eV off, against 0.57. Six conduction edges by internal photoemission were from 0.4 eV too low to 1.4 eV too high. These figures are from before hydrogen was tethered to the anions in the melt. The channel's gap, which the barrier for electrons subtracts, is unchecked, as are the density, the permittivity and the bonds.", "properties": {}}, "caveats": ["By our own rule, a cell is partly crystallised if its cations' strongest Bragg peak is over half a perfect crystal's. Glassy ones have 0.15 to 0.4 of it, and some lie between.", "The hybrid's gaps of these glasses can miss those of real films by about 2 eV either way. Silica's is 9.9 eV against a measured 8.9 (Afanas'ev and Stesmans, 2000)."], "quench_ps": 14.1, "partly_crystallised": false, "density_g_cm3": 4.556, "optical_permittivity_zz": 3.918, "gap_ev": {"r2scan": 4.471, "hse06": 5.556, "dielectric_dependent_pbe0": 6.374, "dielectric_dependent_pbe0_with_vibrations": 6.124}, "cations": {"Al": {"anions_around": 4.417, "median_bond_angstrom": 1.8}, "Zr": {"anions_around": 6.464, "median_bond_angstrom": 2.133}}, "largest_force_left_ev_angstrom": 0.021, "structure_from_learned_potential": {"lattice_angstrom": [[11.45, 0.0, 0.0], [0.0, 11.45, 0.0], [0.0, 0.0, 11.45]], "sites_fractional": [["O", 0.637, 0.5885, 0.5292], ["Al", 0.1113, 0.7781, 0.0163], ["O", 0.0824, 0.0346, 0.7297], ["O", 0.3563, 0.1412, 0.0863], ["Zr", 0.9462, 0.6112, 0.1196], ["O", 0.6968, 0.7769, 0.6381], ["Zr", 0.6655, 0.6329, 0.7293], ["O", 0.749, 0.7178, 0.8698], ["Zr", 0.0351, 0.3064, 0.9881], ["O", 0.2008, 0.0834, 0.2969], ["O", 0.0629, 0.1211, 0.506], ["Zr", 0.7507, 0.1804, 0.069], ["O", 0.3348, 0.411, 0.6131], ["Zr", 0.2065, 0.0577, 0.121], ["O", 0.9024, 0.8742, 0.5294], ["O", 0.589, 0.3834, 0.4262], ["Zr", 0.1697, 0.28, 0.2976], ["Zr", 0.497, 0.4678, 0.5591], ["O", 0.1325, 0.5128, 0.6532], ["Zr", 0.3862, 0.3237, 0.0416], ["O", 0.2604, 0.9884, 0.5327], ["O", 0.9972, 0.251, 0.3201], ["O", 0.125, 0.2053, 0.1157], ["O", 0.1543, 0.8765, 0.1272], ["O", 0.5908, 0.3459, 0.6519], ["Zr", 0.5917, 0.3206, 0.8292], ["O", 0.7468, 0.35, 0.1671], ["O", 0.7387, 0.301, 0.9357], ["Zr", 0.9464, 0.4822, 0.6768], ["O", 0.8834, 0.0799, 0.6572], ["O", 0.8889, 0.8898, 0.784], ["Zr", 0.0247, 0.1997, 0.7221], ["O", 0.6389, 0.5187, 0.2604], ["O", 0.9724, 0.1821, 0.8884], ["O", 0.3932, 0.5544, 0.43], ["O", 0.5598, 0.383, 0.0689], ["O", 0.4764, 0.8421, 0.5675], ["Al", 0.8987, 0.7493, 0.8478], ["Zr", 0.3092, 0.1646, 0.568], ["O", 0.1136, 0.4074, 0.4258], ["O", 0.2085, 0.2339, 0.7024], ["Zr", 0.4469, 0.5775, 0.8963], ["Zr", 0.2383, 0.402, 0.7802], ["O", 0.181, 0.4195, 0.1892], ["Al", 0.9719, 0.9356, 0.6574], ["Al", 0.4739, 0.8653, 0.7288], ["Zr", 0.6401, 0.6962, 0.2005], ["O", 0.3004, 0.657, 0.2268], ["O", 0.5081, 0.2043, 0.9345], ["O", 0.9329, 0.3081, 0.6091], ["O", 0.7756, 0.6138, 0.1004], ["Al", 0.6166, 0.2019, 0.5956], ["O", 0.9073, 0.2292, 0.1134], ["O", 0.4091, 0.3257, 0.2198], ["Zr", 0.6211, 0.8216, 0.9637], ["Al", 0.7064, 0.0706, 0.3544], ["O", 0.5096, 0.7408, 0.829], ["O", 0.9668, 0.7409, 0.2468], ["O", 0.8121, 0.3388, 0.3862], ["Al", 0.8855, 0.3313, 0.2439], ["Al", 0.3151, 0.8312, 0.5456], ["O", 0.2391, 0.0163, 0.9443], ["Zr", 0.1642, 0.6853, 0.7237], ["Zr", 0.2323, 0.5167, 0.502], ["O", 0.4197, 0.3917, 0.8533], ["O", 0.666, 0.1673, 0.7397], ["O", 0.6081, 0.9324, 0.7977], ["O", 0.3571, 0.5097, 0.0402], ["O", 0.962, 0.7472, 0.9896], ["O", 0.6973, 0.8362, 0.122], ["O", 0.5256, 0.7371, 0.3319], ["O", 0.4753, 0.1554, 0.5716], ["Zr", 0.5765, 0.3397, 0.2536], ["Al", 0.2467, 0.5466, 0.1374], ["O", 0.7862, 0.5062, 0.7224], ["O", 0.549, 0.671, 0.0429], ["O", 0.2968, 0.8044, 0.3906], ["O", 0.0472, 0.3771, 0.805], ["O", 0.2514, 0.6804, 0.5663], ["Zr", 0.74, 0.5081, 0.4088], ["O", 0.8615, 0.05, 0.3441], ["Al", 0.1454, 0.0181, 0.4263], ["Al", 0.3861, 0.685, 0.346], ["O", 0.3889, 0.0047, 0.7681], ["Zr", 0.1482, 0.7648, 0.2816], ["O", 0.486, 0.9216, 0.0161], ["Zr", 0.4205, 0.0519, 0.9384], ["O", 0.6204, 0.5005, 0.8826], ["O", 0.1166, 0.622, 0.384], ["O", 0.0978, 0.8374, 0.6638], ["O", 0.2781, 0.5756, 0.8231], ["Zr", 0.6291, 0.7846, 0.4816], ["O", 0.218, 0.331, 0.9462], ["O", 0.9062, 0.534, 0.5024], ["Zr", 0.7583, 0.0238, 0.7902], ["O", 0.9281, 0.4877, 0.2612], ["O", 0.1292, 0.641, 0.0929], ["O", 0.7497, 0.0412, 0.9625], ["O", 0.711, 0.1531, 0.4859], ["Zr", 0.8812, 0.8661, 0.3674], ["O", 0.6862, 0.9224, 0.3887], ["O", 0.2854, 0.2552, 0.4296], ["Al", 0.0091, 0.5142, 0.3894], ["O", 0.925, 0.4546, 0.0218], ["O", 0.5009, 0.5636, 0.7067], ["Zr", 0.9015, 0.1922, 0.4695], ["O", 0.9832, 0.6461, 0.7647], ["O", 0.7575, 0.703, 0.3612], ["O", 0.1731, 0.7927, 0.881], ["Zr", 0.2144, 0.9404, 0.7846], ["O", 0.6528, 0.1552, 0.2325], ["O", 0.318, 0.8152, 0.7083], ["Zr", 0.7226, 0.4614, 0.0277], ["O", 0.0697, 0.8979, 0.3714]]}, "structure_after_r2scan": {"lattice_angstrom": [[11.794, 0.069, -0.168], [0.069, 11.089, 0.129], [-0.168, 0.129, 11.325]], "sites_fractional": [["O", 0.6086, 0.5985, 0.5246], ["Al", 0.1057, 0.782, 0.0085], ["O", 0.0644, 0.0221, 0.7597], ["O", 0.3523, 0.1546, 0.0884], ["Zr", 0.9448, 0.6113, 0.1089], ["O", 0.6847, 0.7753, 0.6459], ["Zr", 0.6525, 0.6155, 0.7176], ["O", 0.7514, 0.6812, 0.8725], ["Zr", 0.0145, 0.3139, 0.9783], ["O", 0.1876, 0.0771, 0.294], ["O", 0.0558, 0.1158, 0.5188], ["Zr", 0.741, 0.1815, 0.0551], ["O", 0.3307, 0.3896, 0.6049], ["Zr", 0.2006, 0.0659, 0.1149], ["O", 0.8999, 0.8558, 0.5389], ["O", 0.6067, 0.3645, 0.4574], ["Zr", 0.1552, 0.2763, 0.2972], ["Zr", 0.486, 0.4627, 0.5535], ["O", 0.1307, 0.5133, 0.6467], ["Zr", 0.3857, 0.3427, 0.0902], ["O", 0.2596, 0.9969, 0.5483], ["O", 0.9878, 0.2411, 0.3208], ["O", 0.1147, 0.2147, 0.1147], ["O", 0.1383, 0.8845, 0.1215], ["O", 0.5899, 0.3647, 0.6685], ["Zr", 0.5841, 0.3049, 0.8373], ["O", 0.7497, 0.3653, 0.1561], ["O", 0.7329, 0.3182, 0.9299], ["Zr", 0.9529, 0.4858, 0.6619], ["O", 0.8827, 0.0767, 0.6494], ["O", 0.8766, 0.8786, 0.7778], ["Zr", 0.0233, 0.1935, 0.7162], ["O", 0.6419, 0.52, 0.2923], ["O", 0.9588, 0.186, 0.8785], ["O", 0.3835, 0.5567, 0.4233], ["O", 0.556, 0.3906, 0.0757], ["O", 0.4714, 0.8519, 0.574], ["Al", 0.8901, 0.7351, 0.8425], ["Zr", 0.3218, 0.1802, 0.5769], ["O", 0.1142, 0.4029, 0.4241], ["O", 0.2078, 0.2149, 0.7169], ["Zr", 0.4409, 0.5693, 0.8858], ["Zr", 0.2306, 0.39, 0.7925], ["O", 0.2386, 0.4116, 0.1968], ["Al", 0.9685, 0.9293, 0.6619], ["Al", 0.4733, 0.8704, 0.7374], ["Zr", 0.648, 0.6971, 0.2169], ["O", 0.2979, 0.6818, 0.2167], ["O", 0.5608, 0.1661, 0.9589], ["O", 0.9287, 0.3099, 0.6003], ["O", 0.7824, 0.6084, 0.1335], ["Al", 0.6222, 0.2318, 0.577], ["O", 0.8993, 0.2343, 0.1025], ["O", 0.4463, 0.315, 0.2522], ["Zr", 0.6268, 0.8129, 0.963], ["Al", 0.7117, 0.0654, 0.3509], ["O", 0.5091, 0.7353, 0.8337], ["O", 0.9692, 0.7315, 0.2547], ["O", 0.809, 0.3499, 0.3723], ["Al", 0.8847, 0.3307, 0.2332], ["Al", 0.3152, 0.8357, 0.5509], ["O", 0.2481, 0.0179, 0.9465], ["Zr", 0.1633, 0.6889, 0.722], ["Zr", 0.2308, 0.5159, 0.5004], ["O", 0.4109, 0.3648, 0.8669], ["O", 0.6672, 0.1697, 0.7248], ["O", 0.6121, 0.9279, 0.805], ["O", 0.3597, 0.5275, 0.041], ["O", 0.9598, 0.7517, 0.9824], ["O", 0.6985, 0.8368, 0.1224], ["O", 0.5203, 0.7438, 0.3297], ["O", 0.4822, 0.1796, 0.564], ["Zr", 0.6099, 0.3413, 0.2681], ["Al", 0.2502, 0.5598, 0.136], ["O", 0.7829, 0.5162, 0.6495], ["O", 0.5806, 0.6454, 0.0471], ["O", 0.2957, 0.8163, 0.393], ["O", 0.0422, 0.3746, 0.7911], ["O", 0.253, 0.6823, 0.5688], ["Zr", 0.7478, 0.5144, 0.4456], ["O", 0.8612, 0.0396, 0.3492], ["Al", 0.1445, 0.0213, 0.4376], ["Al", 0.3823, 0.6966, 0.3414], ["O", 0.3979, 0.0158, 0.7771], ["Zr", 0.1449, 0.7778, 0.2815], ["O", 0.4872, 0.9041, 0.0165], ["Zr", 0.4286, 0.053, 0.9535], ["O", 0.6064, 0.4953, 0.8654], ["O", 0.1331, 0.6177, 0.3709], ["O", 0.1015, 0.8438, 0.6538], ["O", 0.2779, 0.5683, 0.8169], ["Zr", 0.6144, 0.7918, 0.4877], ["O", 0.1927, 0.3541, 0.9559], ["O", 0.924, 0.5417, 0.4808], ["Zr", 0.7582, 0.0245, 0.7835], ["O", 0.9735, 0.4653, 0.2316], ["O", 0.1257, 0.6391, 0.0878], ["O", 0.7679, 0.0387, 0.9564], ["O", 0.7139, 0.1531, 0.4795], ["Zr", 0.8822, 0.8539, 0.3761], ["O", 0.6845, 0.9163, 0.384], ["O", 0.2705, 0.2356, 0.4246], ["Al", 0.0197, 0.5173, 0.3696], ["O", 0.9136, 0.472, 0.9963], ["O", 0.4802, 0.5673, 0.6957], ["Zr", 0.8968, 0.1871, 0.4682], ["O", 0.9824, 0.6421, 0.7602], ["O", 0.7565, 0.6996, 0.3784], ["O", 0.1717, 0.7974, 0.877], ["Zr", 0.2191, 0.9545, 0.781], ["O", 0.669, 0.1553, 0.2261], ["O", 0.3191, 0.8199, 0.7156], ["Zr", 0.706, 0.4871, 0.0218], ["O", 0.0678, 0.8963, 0.3847]]}, "run_times": ["r²SCAN and HSE06 on the channel in our DFT code, 2 runs (3 to 12 atoms): 22 to 28 s each on 16 vCPUs (AMD EPYC, Intel Xeon).", "melt, quench and vibrations of the glass with PET-MAD, 6 runs (114 atoms): 1,701 to 1,749 s each on 4 vCPUs (AMD EPYC).", "r²SCAN relaxation of the glass in our DFT code, 6 runs (114 atoms): 88 to 669 s each on 16 vCPUs (AMD EPYC).", "levels of the glass in our DFT code, once with HSE06 and twice with dielectric-dependent PBE0, 6 runs (114 atoms): 209 to 320 s each on 16 vCPUs (AMD EPYC).", "melt and quench of the film with PET-MAD, 16 runs (126 atoms): 695 to 2,047 s each on 4 vCPUs (AMD EPYC, Intel Xeon).", "relaxation of the sheet on the film with PET-MAD and D3, 16 runs (162 atoms): 401 to 667 s each on 4 vCPUs (AMD EPYC).", "r²SCAN+rVV10 relaxation of the stack in our DFT code, 16 runs (162 atoms): 51 to 120 s each on 16 vCPUs (AMD EPYC, Intel Xeon)."]}